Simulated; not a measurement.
{"formula": "Ba2MgSi2O7", "space_group": "C2/c", "property": "point defect", "of": {"defect": "Si on Mg's site"}, "method": {"name": "r²SCAN supercell at one k-point, searched from several starting structures in PBEsol, relaxed in VASP, given its energies by single points in our DFT code, corrected for its size, and set against HSE06's band edges", "program": "VASP 6.6.1 for the supercells' structures, with our DFT code for their energies, our DFT code for the band edges and the permittivity, and pydefect 0.10.1 for the correction", "known_error": "This sort of defect wasn't checked systematically, but donors' levels deeper than 0.1 eV were 0.4 eV from measured ones on average, and anion vacancies' 0.6 eV; formation energies were 0.5 eV off for Schottky and Frenkel pairs, nearly all in halides, and a like calculation of neutral oxygen vacancies was 0.8 eV off. All those tests but the oxygen vacancies' had VASP's energies for the supercells, and not our DFT code's. The cells weren't relaxed again in our DFT code, which would usually change the energies only slightly. A capture's relaxation and emission peak are more sensitive to that."}, "notes": ["Charges from +2 to −2 were calculated, in a supercell of 72 atoms whose images lie 9.6 Å apart. There, at one mean-value k-point, away from Γ, VASP relaxed 20 defect structures with PBEsol, and then, with r²SCAN, the best at each charge that the defect held. A relaxation stops, often at its first step in the second functional, once it is predicted to gain under 4 meV more in the first or 8 meV in the second, and that gain is counted. One that runs out of steps may have up to 50 meV left. The size correction (after Kumagai and Oba) uses a static permittivity of 7.3 to 9.7 by axis.", "The remaining notes are on the crystal's structure and ground state.", "The gap in r²SCAN is typically 20 to 30% too narrow, by our tests."], "caution": "Some of these results are doubtful; see the notes after them.", "values": {"host_band_gap_eV": 6.25, "stable_charges": [2, 0, -2], "further_charges_may_be_stable": true, "transition_levels": [{"charges": "+2/0", "above_valence_band_eV": 4.83, "below_conduction_band_eV": 1.42}, {"charges": "0/-2", "above_valence_band_eV": 6.23, "below_conduction_band_eV": 0.02}], "formation_energy_with_fermi_level_at_valence_band_top_eV": {"+2": -7.24, "+1": -2.03, "0": 2.42, "-1": 8.71, "-2": 14.88}, "formation_energy_with_fermi_level_in_mid_gap_eV": -0.99, "growth_for_these_energies": {"favours_the_defect": "most", "chemical_potentials_from_elements_at_0_K_eV": {"Si": 0.0, "Mg": -1.62}, "in_equilibrium_with": ["elemental Si", "solid BaSiO₃ from the Materials Project", "solid Ba₂Si₃O₈ from the Materials Project"]}, "opposite_growth": {"chemical_potentials_from_elements_at_0_K_eV": {"Si": -7.65, "Mg": -4.85}, "in_equilibrium_with": ["O₂ gas at 1000 K and 1 bar", "solid MgO from the Materials Project", "solid Ba₂SiO₄ from the Materials Project"], "adds_to_formation_energy_eV": 4.42}, "capture_of_a_carrier": {"charge_before": 0, "captures": "hole", "zero_phonon_line_eV": 4.46, "relaxation_energy_eV": 1.8, "mean_phonon_energy_meV": 64, "huang_rhys_factor": 28.2, "classical_barrier_to_nonradiative_capture_eV": 0.98, "emission_peak_if_radiative_eV": 2.65, "emission_width_at_300_K_eV": 0.87}}, "structure": {"cell": {"a": 8.429, "b": 10.739, "c": 8.463, "beta": 110.77}, "sites": [["Ba", "8f", 0.2264, 0.0437, 0.4742], ["Mg", "4e", 0, 0.7417, 0.25], ["Si", "8f", 0.1145, 0.2835, 0.1367], ["O", "4e", 0, 0.3343, 0.25], ["O", "8f", 0.0291, 0.3523, 0.9551], ["O", "8f", 0.1105, 0.1337, 0.132], ["O", "8f", 0.1983, 0.1567, 0.7673]], "relaxed_in": "r²SCAN", "starting_structure": "a calculated one from the Materials Project"}, "ground_state": {"method": "r²SCAN", "program": "our DFT code", "energy_above_hull_meV_per_atom": 0, "magnetic_order": "none"}, "notes_on_the_results": {"notes": ["Aligned by the mean electrostatic potential, HSE06's valence-band top lies 0.81 eV below r²SCAN's, and its conduction-band bottom 0.25 eV above r²SCAN's, whose gap is 5.19 eV with the supercell's settings. Unless it is said below, a deep level stays put while those edges move, so its depth changes by that edge's shift.", "The formation energies and levels are from single points in our DFT code with r²SCAN, at the same k-point, on the structures that VASP relaxed: the perfect cell's and the defect's at charges of +2, +1, 0, −1 and −2. The elements' energies are our DFT code's too, as the chemical potentials are. The structures, the spins, the orbitals that decide which states count and the relaxation that follows a capture are VASP's. So are r²SCAN's own gap and band edges above, and the energy by which the perfect crystal traps a carrier, which therefore compares only roughly with the energies here.", "The level (+2/0) takes more than one electron at once (negative U), and there the charge +1 lies 0.38 eV higher. The level (0/−2) takes more than one electron at once, but there the charge −1 lies 0.06 eV higher, so near that a negative U isn't shown.", "At a charge of +2, it has 4 O at 1.65 Å, where Mg had 4 O at 1.95 Å. At a charge of 0, it has 4 O at 1.77 to 1.93 Å, where Mg had 4 O at 1.95 Å, and lies 0.5 Å off the site, and 4 O atoms have moved 0.6 to 0.8 Å off their sites. At a charge of −2, it has 2 O at 1.82 to 1.85 Å, where Mg had 4 O at 1.95 Å (of which 2 O are now 2.84 to 3.16 Å away), and lies 1.1 Å off the site, and one O atom has moved 1.7 Å off its site.", "At a charge of 0 the defect can capture a hole from the valence-band top, which frees 4.46 eV. The atoms then move, by 3.8 amu^½ Å in mass-weighted distance, and give 1.80 eV to phonons, so the emission peaks at 2.65 eV. Of that relaxation, 0.39 eV is the correction for the cell's size, mostly for the ions' polarisation beyond it. The motion and its forces are only those within the cell. By the forces that set off that motion, the phonons' mean energy is 64 meV, and so the Huang–Rhys factor is 28. That makes the band 0.80 eV wide at half its height in the cold, and 0.87 eV at 300 K. The two states' parabolas cross 0.98 eV up, which is the classical barrier to capture without light. Any error in HSE06's gap passes into these energies. This capture is at the level (+1/0), 4.46 eV above the valence-band top and 1.80 eV below the conduction-band bottom. That isn't among the levels above, since the state at a charge of +1 misses being stable by 0.38 eV where it comes nearest. In that state, with one unpaired electron and 73% of the atoms' spin on one Si and two O, it has 4 O at 1.70 to 1.75 Å, where Mg had 4 O at 1.95 Å, and lies 0.4 Å off the site. Stiff modes rule the phonons' mean energy, so the Huang–Rhys factor is a lower bound. The hole is taken from its band's edge, though by this method it first traps itself in this crystal, by 0.79 eV, which would lower the zero-phonon line by as much. In our tests in GaN, this method's emission peaks were 0.15 to 0.9 eV too low.", "That near the conduction-band bottom, and at so high a charge, (0/−2) may not lie in the gap at all, given the error of the correction for the cell's size.", "O₂ is taken as no richer than at 1000 K and 1 bar, and all else is at 0 K. With the Fermi level less than 3.62 eV above the valence-band top its energy is below zero, so it would form until it had pushed the Fermi level back.", "The level (0/−2) lies inside r²SCAN's own conduction band, and would leave the gap if it moved with that edge to HSE06's. Only the nearest neighbours are listed, so longer bonds may be left out. HSE06 often makes so wide a gap too narrow, by a few tenths of an eV or, in the widest, by over 2 eV, so levels may lie further from one edge or both than is given, and one just inside the true gap may be missed. The edges' error also passes into the formation energies of charged states, and of those with a shallow or localised carrier.", "Another form of this crystal is 1 meV per atom lower, so this one may be unstable to a distortion that this supercell can't hold."]}, "run_times": {"this_property": ["Our DFT code, r²SCAN single point (24 atoms, 30 k-points): 12 s on 4 vCPUs (AMD EPYC).", "Our DFT code, HSE06 single point with band energies (24 atoms, 18 k-points, bands at 1 k-point): 72 s on 16 vCPUs (AMD EPYC).", "Our DFT code, r²SCAN single point with band energies (24 atoms, 63 k-points, bands at 4 k-points): 9 s on 16 vCPUs (AMD EPYC).", "Our DFT code, r²SCAN DFPT Γ-point phonons, permittivity and Born charges with their ground state (24 atoms, 30 k-points, further k-points of its own for the field's response): 49 s on 16 vCPUs (AMD EPYC).", "pydefect, finite-size charge corrections, 20 runs: 2 to 3 s each on 4 vCPUs (AMD EPYC), summing to 42 s.", "Our DFT code, r²SCAN single point, 6 runs (72 atoms, 1 k-point): from 21 s (charged cell) to 46 s on 4 vCPUs (Intel Xeon), summing to 3.9 min.", "Its runs, timed or not, include those on the perfect crystal, and any on an element, but not those behind its hull of competing phases."]}}